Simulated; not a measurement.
{"formula": "BaFe2H6", "space_group": "P6/mmm", "property": "relaxed structure and formation energy", "method": {"name": "r²SCAN", "program": "dft", "known_error": "On magnetic metals in our tests, it missed measured formation enthalpies by 0.08 eV per atom and volumes by 2% on average. Its competing phases and elements may have used any of our builds. Put on one zero, their energies agreed within 0.13 meV per atom in nine of ten, but about one magnetic run in fifty ended in another state."}, "notes": ["A learned potential took the relaxation's first steps, and DFT finished it. No distortion of lower symmetry was looked for, except any that an order of spins or orbitals brings, so the crystal may be unstable against one.", "The hull is built from a list of measured and predicted phases of these elements, in the same method. Most of those were relaxed by a learned potential and then loosely by DFT, which in a few left the potential's cell as it was.", "In our tests the cohesive energies of 22 transition metals missed by 0.4 eV per atom on average, and a compound carries its elements' errors in proportion.", "The formation energy leaves out zero-point energy, which matters with so much hydrogen.", "The formation energy is relative to bcc Ba, ferromagnetic bcc Fe and H₂ molecules.", "Our list of phases has no other structure of this formula, so none was compared.", "r²SCAN can give a metal moments that are too large, or that the real one lacks, and can choose the wrong order.", "r²SCAN puts the magnetic metals Cr, Fe and Co too low in energy beside many of their compounds, so this crystal's energy above the hull may be too high."], "caution": "Some of these results are doubtful; see the notes after them.", "structure": {"cell": {"a": 4.556, "c": 5.16}, "sites": [["Ba", "1a", 0, 0, 0], ["Fe", "2d", "1/3", "2/3", 0.5], ["H", "6i", 0.5, 0, 0.2905]], "relaxed_in": "r²SCAN", "before_relaxation": {"source": "a calculated one, made by putting other elements into a structure from the Materials Project or the Crystallography Open Database and relaxing it with the learned potential PET-OMat", "space_group": "P6/mmm", "cell": {"a": 4.572, "c": 5.126}, "sites": [["Ba", "1a", 0, 0, 0], ["Fe", "2d", "1/3", "2/3", 0.5], ["H", "6i", 0.5, 0, 0.2923]]}}, "values": {"formation_energy_eV_per_atom": -0.261, "energy_above_hull_meV_per_atom": 10, "cohesive_energy_eV_per_atom": 3.08, "band_gap_eV": 0.0, "states_at_fermi_level_per_eV_per_atom": 0.16, "unenhanced_sommerfeld_coefficient_mJ_per_K2_per_mol_of_atoms": 0.37, "density_g_per_cm3": 4.57, "volume_Å3_per_atom": 10.31, "magnetic_order": "antiferromagnetic", "kind_of_order_is_decided_in_this_method": false, "net_moment_μB_per_formula_unit": 0.0, "dimensions_of_bonding": 3, "is_polar": false, "nearest_neighbours_Å": {"Fe–H": 1.7, "Ba–H": 2.73}, "neighbours": {"Ba": "12 H at 2.73 Å", "Fe": "6 H at 1.70 Å and 3 Fe at 2.63 Å [FeH₆ trigonal prism]", "H": "2 Fe at 1.70 Å (101° apart) and 2 Ba at 2.73 Å"}, "shortest_distances_of_other_pairs_Å": {"Ba–Fe": 3.68}, "lowest_mixture_of_other_formulas": [{"formula": "Ba2FeH6", "space_group": "Fm-3m", "share_of_atoms": 0.5, "formation_energy_eV_per_atom": -0.543, "structure_is_by_analogy": true}, {"formula": "H2", "share_of_atoms": 0.333}, {"formula": "Fe", "share_of_atoms": 0.167}], "energy_above_that_mixture_meV_per_atom": 10}, "notes_on_the_results": {"notes": ["The states at the Fermi level are averaged over about 0.1 eV. Its bands overlap so little that this average may be what gives it most of them, so they and the Sommerfeld coefficient are only rough.", "Through its 12 H, Ba shares edges with 6 Ba and 12 Fe. Through its 6 H, Fe shares edges with 6 Ba and 3 Fe.", "The magnetic order is undecided, since the lowest states are too close to rank with confidence.", "It has no gap, as the valence and conduction bands overlap, by at least 0.10 eV.", "Its bands, in r²SCAN, touch or overlap only slightly, and that functional can close a real gap."]}, "run_times": {"relaxation_and_ground_state": ["r²SCAN single point, 17 runs: from 3 s (9 atoms, 448 k-points, light settings) to 94 s (36 atoms, 240 k-points, spin-polarised) on 4 vCPUs, summing to 4.8 min.", "r²SCAN single point, 5 runs (18 atoms, spin-polarised, light settings): from 5 s (224 k-points) to 10 s (256 k-points) on 16 vCPUs (AMD EPYC), summing to 35 s.", "r²SCAN relaxation (9 atoms, 8×8×8 k-mesh, spin-polarised, 7 steps): 20 s on 4 vCPUs (Intel Xeon Platinum 8259CL).", "r²SCAN relaxation, 3 runs (spin-polarised): from 9 s (18 atoms, 256 k-points, 6 steps) to 33 s (36 atoms, 96 k-points, 6 steps) on 16 vCPUs (AMD EPYC), summing to 53 s.", "r²SCAN single point with band energies, 3 runs (18 atoms, 605 k-points, spin-polarised): from 12 s (bands at 29 k-points) to 47 s (bands at 42 k-points) on 4 vCPUs, summing to 1.7 min.", "r²SCAN single point with band energies (18 atoms, 605 k-points, bands at 322 k-points, spin-polarised): 18 s on 16 vCPUs (AMD EPYC).", "Together these used 56 vCPU-minutes."]}}